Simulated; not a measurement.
{"step": "CH3CH* → CH2CH* + H*", "face": "Ni(111)", "about": "Part of a network of reactions for the thermal atomic layer deposition of Ni on itself. The slab was cut from the crystal at rev-vdW-DF2's lattice (a = 3.497 Å), and is 6.1 Å thick, with its lowest 50% of atoms held. It's a magnet in rev-vdW-DF2, with up to 0.7 μB on an atom, and the learned potentials that proposed its structures take no spin. In rev-vdW-DF2's tests of this slab with Cl, CO and an adatom, a finer k-mesh than the energies' moved an energy of adsorption by up to 0.01 eV (0.8%), a wider cell (where the site was the same) by 0.007 eV (0.4%), and more held layers by 0.01 eV (0.6%), where the percentages are of those energies' mean size. r²SCAN+rVV10 makes the clean slab a stronger magnet than rev-vdW-DF2 does (0.81 μB an atom against 0.65), and can stand apart on it: counted from CH₄ and H₂, it puts a C atom 0.48 eV higher, against at most 0.13 on the pure metals without spin.", "method": "Plane-wave PAW DFT in our DFT code. rev-vdW-DF2 made the structures and vibrations, from starts that learned potentials proposed, and r²SCAN+rVV10, optB88-vdW and RPBE are single points on those structures. optB88-vdW is close kin to rev-vdW-DF2, so their agreement shows little, and RPBE has no dispersion, so it binds large fragments too weakly. A star marks what is adsorbed. Each fragment is alone in its cell on a clean face, where a film that grows is crowded and rough. Energies are electronic, with no zero-point energy unless they say so. The slab is Ni64, with its lowest 32 atoms held, in a cell of 0.85 nm² by 22.5 Å, with a dipole correction. Its k-mesh is 2×2 shifted for structures and 3×3 shifted for energies, which are extrapolated from a Gaussian smearing of 0.2 eV. Each energy had a search for lower electronic states. rev-vdW-DF2's also tested for a magnet, and the other methods have spin only where it found one. Wavenumbers are with the slab held still, so by the reduced mass the stretch of a bond to one of its atoms is too low, by up to about half where that atom is much the lighter. Reactants and products are each at their lowest found, and apart, from runs that aren't among those timed here. Atoms count as bonded within 1.22 times the sum of their covalent radii plus 0.1 Å, and hollows of different stacking aren't told apart.", "search": "The learned potential PET-MAD began 18 scans and 40 guesses with the bonds half made, and refined the lowest, which it also tried at 24 other places. Another learned potential climbed from 32 copies of the lowest tops. DFT tried 3 of the lowest paths, and a lower one may exist. Moves between sites and conformers are taken to be faster than the step. One calculator jumped between all these structures, which is the likely cause of any warning on its trajectory's energy.", "known_errors": ["Against 15 barriers of small molecules on Ru, Rh, Ir and NiAl, derived from measurements (three are those of functionals that match molecular beams, one of them RPBE), the mean absolute error was 0.41 eV (46% of the mean size) in rev-vdW-DF2, 0.50 (55%) in r²SCAN+rVV10, 0.35 (39%) in optB88-vdW and 0.16 (18%) in RPBE. On average rev-vdW-DF2 put the 7 from the gas 0.56 eV (77%) too low, the 5 splittings on the surface 0.29 eV (31%) too low and the 3 recombinations 0.28 eV (22%) too high. In rev-vdW-DF2, 29 differences between them of over 0.2 eV (0.87 on average) were 58% off, and 86% had the right sign. So rev-vdW-DF2 missed our pass mark (0.2 eV and 25%, with differences under 50% off and 85% right in sign). RPBE met it. Trends between faces are barely tested. No measured case had a halogen, a precursor or a large ligand, or was on Mo or a silicide.", "A random 162 steps were searched again on PET-MAD alone, about three times as hard and from another seed. In rev-vdW-DF2 its top was over 0.1 eV lower (about 14% of a typical barrier) in 24, and that much higher in 11. Only 10 of the lower ones were converged saddles that lead to the products, and those were at most 0.5 eV lower.", "As a test of the program alone, VASP made r²SCAN+rVV10 single points on the same structures for 1099 steps of smaller fragments without spin. Its barriers differed from our DFT code's by a mean 0.004 eV (0.6% of their mean size), and by at most 0.03."], "outcome": "The top is a saddle that was converged on DFT's forces, with a negative curvature along its mode. DFT relaxations from its two sides gave the structures before and after it. Those could stop at 0.05 eV/Å, so either may be a shelf and no true minimum.", "top_above_the_reactants_eV": {"rev-vdW-DF2": 0.54, "r²SCAN+rVV10": 0.52, "optB88-vdW": 0.62, "RPBE": 0.74, "range": "0.22 eV, 36% of their mean size (0.10 eV without RPBE)"}, "reaction_energy_eV": {"rev-vdW-DF2": -0.06, "r²SCAN+rVV10": -0.13, "optB88-vdW": -0.01, "RPBE": 0.15, "range": "0.28 eV, of values near zero (0.12 eV without RPBE)", "signs": "differ, but only by RPBE's"}, "rates": {"about": "By transition-state theory, at kT/h over the highest in free energy of the top and the two sides, with no tunnelling, diffusion or count of equivalent paths. Where two fragments meet, a constant is per site, and is to be multiplied by both coverages. The adsorbate's atoms vibrate harmonically on a rigid slab, with imaginary modes and those under 50 cm⁻¹ raised to that, which understates the entropy of what is loosely bound.", "°C": [200, 300, 400], "forward": {"rev-vdW-DF2_zero_point_change_to_the_top_eV": -0.14, "rev-vdW-DF2_prefactor_over_the_top_at_300_°C_per_s": "2.7e+12", "log10_rate_constant_per_s": {"rev-vdW-DF2": [8.1, 8.9, 9.5], "r²SCAN+rVV10": [8.4, 9.1, 9.7], "optB88-vdW": [7.2, 8.2, 8.9], "RPBE": [6.0, 7.2, 8.0], "range": [2.4, 1.9, 1.7], "range_without_RPBE": [1.2, 0.9, 0.8]}}, "backward": {"rev-vdW-DF2_zero_point_change_to_the_top_eV": -0.03, "rev-vdW-DF2_prefactor_over_the_top_at_300_°C_per_s": "1.0e+13", "log10_rate_constant_per_s": {"rev-vdW-DF2": [6.8, 7.9, 8.7], "r²SCAN+rVV10": [6.3, 7.6, 8.4], "optB88-vdW": [6.5, 7.7, 8.5], "RPBE": [7.0, 8.1, 8.9], "range": [0.7, 0.5, 0.5], "range_without_RPBE": [0.5, 0.3, 0.3]}}}, "in_rev-vdW-DF2": {"apart": {"CH3CH*": "C to 3 Ni; H to 1 Ni", "CH2CH*": "C to 3 Ni; H to 1 Ni; C to 1 Ni", "H*": "H to 3 Ni"}, "along_the_path": {"before": {"eV_against_the_top_on_the_structures_mesh": -0.53, "parting_C3–H4_Å": 1.1, "bonded": "C to 3 Ni; H to 1 Ni"}, "top": {"eV_against_the_top_on_the_structures_mesh": 0.0, "parting_C3–H4_Å": 1.52, "bonded": "C to 3 Ni; C to 1 Ni; H to 1 Ni"}, "after": {"eV_against_the_top_on_the_structures_mesh": -0.47, "parting_C3–H4_Å": 2.48, "bonded": "C to 3 Ni; H to 1 Ni; C to 1 Ni; H to 3 Ni"}}, "at_the_top": {"bonds_to_the_slab_Å": {"C1–Ni(s)": [1.88, 1.98, 1.99], "C3–Ni(s)": [2.09], "H4–Ni(s)": [1.58]}, "own_bonds_Å": {"C1–H2": 1.15, "C1–C3": 1.46, "C3–H5": 1.1, "C3–H6": 1.1}, "bader_charge_e": -0.38, "bader_charges_e": {"C1": -0.39, "H2": 0.04, "C3": -0.09, "H4": -0.05, "H5": 0.06, "H6": 0.05}, "work_function_eV": {"clean": 5.33, "with_it": 4.67}, "d_band_centre_of_the_bonded_atoms_when_clean_eV": -1.46, "moment_of_the_cell_μB": {"clean": 41.45, "with_it": 40.04}, "largest_move_of_a_slab_atom_Å": 0.14, "wavenumbers_cm-1": "922i 148 218 317 367 407 471 640 879 972 1066 1121 1146 1407 1594 2504 2974 3047", "structure_Å": "C1 0.00 0.00 1.38; H2 0.97 0.42 1.84; C3 -1.18 0.35 2.16; H4 -2.34 0.86 1.32; H5 -1.80 -0.48 2.53; H6 -1.09 1.18 2.87; Ni(s) 1.23 0.81 0.06; Ni(s) 0.00 -1.36 0.09; Ni(s) -1.30 0.84 0.13"}}, "run_times": ["a search for a fragment's poses with the learned potential PET-MAD (70 atoms): 127 s on 16 vCPUs (AMD EPYC).", "a search for a step's saddles with the learned potential PET-MAD (70 atoms): 445 s on 16 vCPUs (AMD EPYC).", "rev-vdW-DF2 search for a saddle and its ends in our DFT code, with the learned potential PET-MAD choosing the steps (70 atoms): 2,935 s on 16 vCPUs (Intel Xeon).", "rev-vdW-DF2 relaxation of a slab in our DFT code (64 atoms): 78 s on 16 vCPUs (AMD EPYC).", "rev-vdW-DF2 single point on a slab in our DFT code, with a search for lower electronic states, 3 runs (64 to 70 atoms): 145 to 213 s each on 16 vCPUs (AMD EPYC, Intel Xeon).", "r²SCAN+rVV10 single point on a slab in our DFT code, with a search for lower electronic states, 2 runs (64 to 70 atoms): 550 to 620 s each on 16 vCPUs (Intel Xeon).", "optB88-vdW single point on a slab in our DFT code, with a search for lower electronic states, 2 runs (64 to 70 atoms): 158 to 213 s each on 16 vCPUs (AMD EPYC).", "RPBE single point on a slab in our DFT code, with a search for lower electronic states, 2 runs (64 to 70 atoms): 316 to 430 s each on 16 vCPUs (Intel Xeon).", "searches for saddles and their ends with a learned potential, and not DFT (70 atoms): 22 s on one shared H100.", "rev-vdW-DF2 force constants of an adsorbate by finite differences in our DFT code (70 atoms): 2,734 s on 16 vCPUs (Intel Xeon)."]}